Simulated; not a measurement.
{"formula": "Ba2SmInTe5", "space_group": "Cmc2_1", "property": "relaxed structure and ground state", "method": {"name": "B3LYP", "program": "our DFT code", "in_general": "The crystal is relaxed with density functional theory in our DFT code, a plane-wave PAW code, using B3LYP, a hybrid functional that was fitted to molecules, with a fifth of exact exchange, with spin. DFT starts from a learned potential's guess (PET-MAD or PET-OMat) where that lies near the starting structure, and from the starting structure too where the guess goes far. A few collinear magnetic orders are tried wherever a moment survives, and the relaxation keeps the starting symmetry unless such an order lowers it. All this is at 0 K, for perfectly ordered crystals, without zero-point energy, spin–orbit coupling, a Hubbard U or long-range dispersion forces. Here r²SCAN relaxes each crystal first and searches its magnetic orders. B3LYP then relaxes it again on a coarser k-mesh, and its energy is corrected to the usual mesh by the change that r²SCAN shows between the two. In HSE06, where we tested it, that leaves an error of about 2 meV per atom in an insulator, and up to 20 in a metal. Where both functionals give a crystal no moments and a gap of over 0.15 eV, and r²SCAN shows that the coarser mesh displaces its structure, that is corrected in the same way.", "caveats": ["Sm's empty 4f level may really lie below the conduction band, and narrow the gap.", "Holding 4f in the core can leave false steps in formation energy against La and Lu, which keep it in the valence. We haven't measured them in B3LYP. A frozen 4f shell overstates the lanthanides' contraction. In our r²SCAN tests against measured cells, insulators' volumes were typically 2% too large with Pr or Nd and 1 to 2% too small with Dy to Tm, against 0.5% too large with Y, La or Lu.", "Spin–orbit coupling, which is left out, may narrow this gap. In our tests on 257 tellurides, pooled over methods from PBE and r²SCAN to hybrids and G₀W₀, it took 0.2 eV off the gap in the median, and up to 0.6.", "Our PAW files hold the 4f electrons of Sm in the core, as those of a trivalent ion, so its 4f moments and levels are left out unless a method treats that shell by name."]}, "notes": ["Sm is calculated as trivalent, with its 4f electrons held in the core, so their moment and levels are left out. Its PAW file is pslibrary's, regenerated by Quantum ESPRESSO 7.5's atomic code with an added f projector that was set by agreement with VASP."], "values": {"volume_Å3_per_atom": 39.98, "density_g_per_cm3": 5.43, "formation_energy_eV_per_atom": -1.584, "band_gap_eV": 1.78, "least_direct_gap_eV": 1.78, "magnetic_order_without_4f_moments": "none"}, "structure": {"cell": {"a": 4.65, "b": 21.094, "c": 14.675}, "sites": [["Ba", "4a", 0, 0.1193, 0], ["Ba", "4a", 0, 0.129, 0.3618], ["Sm", "4a", 0, 0.2087, 0.6578], ["In", "4a", 0, 0.4419, 0.2473], ["Te", "4a", 0, 0.0493, 0.6337], ["Te", "4a", 0, 0.2911, 0.0135], ["Te", "4a", 0, 0.3117, 0.3105], ["Te", "4a", 0, 0.3538, 0.6777], ["Te", "4a", 0, 0.4972, 0.9136]], "relaxed_in": "B3LYP", "starting_structure": "a measured one from the Crystallography Open Database", "before_relaxation": {"space_group": "Cmc2_1", "cell": {"a": 4.535, "b": 20.151, "c": 14.086}, "sites": [["Ba", "4a", 0, 0.1184, 0], ["Ba", "4a", 0, 0.1293, 0.3657], ["Sm", "4a", 0, 0.2089, 0.6646], ["In", "4a", 0, 0.444, 0.2475], ["Te", "4a", 0, 0.0476, 0.631], ["Te", "4a", 0, 0.2924, 0.0178], ["Te", "4a", 0, 0.3107, 0.3205], ["Te", "4a", 0, 0.3584, 0.6809], ["Te", "4a", 0, 0.496, 0.9199]]}}, "measured": ["Measured at 153 K: a = 4.535 Å, b = 20.151 Å and c = 14.086 Å (Yin et al., Inorganic Chemistry, 2012; COD 4330902). The relaxed volume is 11.8% larger. In the measured cell, the relaxed fractional coordinates put every atom within 0.10 Å of its measured place."], "notes_on_the_results": {"notes": ["Relaxed Ba₂SmInTe₅: space group Cmc2_1, 18 atoms in the primitive cell, 39.98 Å³ per atom, 5.43 g/cm³", "Neighbours: Ba1 and Ba2 have 8 Te at 3.54 to 4.33 Å [more Te from 5.03 Å]. Sm has 6 Te at 3.07 to 3.38 Å [SmTe₆ octahedron, angles 86 to 95°]. In has 4 Te (1 at 2.76, 2 at 2.87 and 1 at 2.90 Å) [InTe₄ tetrahedron, angles 99 to 119°]. Te1 has 2 In at 2.87 Å (108° apart), 1 Sm at 3.38 Å and 2 Ba at 4.06 and 4.33 Å. Te2 has 2 Sm at 3.14 Å (95° apart) and 3 Ba at 3.63 Å. Te3 has 1 In at 2.90 Å, 2 Sm at 3.26 Å and 3 Ba (2 at 3.91 and 1 at 3.93 Å). Te4 has 1 Sm at 3.07 Å and 4 Ba (2 at 3.54 and 2 at 3.58 Å). Te5 has 1 In at 2.76 Å and 4 Ba (2 at 3.62 and 2 at 3.69 Å).", "Formation energy: −1.584 eV per atom, from bcc Ba (space group Im-3m), rhombohedral Sm (space group R-3m), tetragonal In (space group I4/mmm) and trigonal Te (space group P3_121).", "Holding 4f in the core can leave false steps in formation energy against La and Lu, which keep it in the valence. We haven't measured them in B3LYP. A frozen 4f shell overstates the lanthanides' contraction. In our r²SCAN tests against measured cells, insulators' volumes were typically 2% too large with Pr or Nd and 1 to 2% too small with Dy to Tm, against 0.5% too large with Y, La or Lu. Sm's empty 4f level may really lie below the conduction band, and narrow the gap.", "Magnetism: no moments. Sm's 4f moment is left out, since its 4f electrons are held in the core.", "r²SCAN had relaxed the crystal to 37.59 Å³ per atom.", "Band gap (B3LYP): 1.78 eV, direct, at Γ. Spin–orbit coupling, which is left out, may narrow this gap. In our tests on 257 tellurides, pooled over methods from PBE and r²SCAN to hybrids and G₀W₀, it took 0.2 eV off the gap in the median, and up to 0.6. On this structure r²SCAN's gap is 1.12 eV, and direct."]}, "run_times": {"this_calculation": ["The learned potential PET-OMat, first guess at the structure, which DFT may not use (18 atoms): 9 s on 4 vCPUs (AMD EPYC).", "Our DFT code, r²SCAN single point, 2 runs (18 atoms): 48 s (10 k-points) and 49 s (20 k-points, spin-polarised) on 4 vCPUs (AMD EPYC).", "Our DFT code, r²SCAN single point (18 atoms, 80 k-points): 59 s on 16 vCPUs (Intel Xeon).", "Our DFT code, r²SCAN relaxation, 2 runs (18 atoms): 20 s (20 k-points, 7 steps) and 32 s (81 k-points, 3 steps) on 16 vCPUs (AMD EPYC).", "Our DFT code, B3LYP relaxation (18 atoms, 10 k-points, 6 steps): 12 min on 32 vCPUs (AMD EPYC).", "Our DFT code, r²SCAN single point with band energies (18 atoms, 20 k-points, bands at 26 k-points): 29 s on 16 vCPUs (AMD EPYC).", "Our DFT code, r²SCAN single point with band energies (18 atoms, 20 k-points, bands at 4 k-points): 36 s on 4 vCPUs (AMD EPYC).", "Our DFT code, B3LYP single point (18 atoms, 20 k-points): 2.9 min on 32 vCPUs (AMD EPYC).", "Together these used 8.8 vCPU-hours."]}}